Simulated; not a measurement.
{"formula": "Pb2Ti4O9F2", "space_group": "C2/m", "property": "surface energy and band edges", "of": {"face": "(0 1 0)", "termination": "Pb2Ti4O9F2, with Pb2Ti4O9F2 at 1.91 Å beneath it as cut"}, "method": {"name": "r²SCAN on a slab, with HSE06 for the band edges that are marked so", "program": "dft", "known_error": "In our tests on ten faces, ionisation energies were on average 0.4 eV off in HSE06 and 0.8 in r²SCAN, and up to 1.1 and 1.7 too low (MgO), and seven faces' affinities 0.3 and 0.4 eV off on average, and up to 0.9 and 1.2; the surface energy is untested."}, "notes": ["The cut breaks 7.2 Ti–O (1.93 to 1.96 Å), 3.6 Pb–F (2.57 Å) and 3.6 Pb–O (2.50 Å) bonds per nm², besides 3.6 Pb–O (2.91 Å) contacts, for the two new faces together.", "The slab is bare and stoichiometric. A learned potential (PET-OMat) chose its cut and starting positions, from which r²SCAN relaxed it, with its middle held. A reconstruction may have been missed.", "The remaining notes are on the crystal's structure and ground state.", "The gap in r²SCAN is typically 20 to 30% too narrow, by our tests."], "caution": "Some of these results are doubtful; see the notes after them.", "values": {"surface_energy_J_per_m2": 0.8, "ionisation_energy_eV": 6.24, "electron_affinity_eV": 3.52, "ionisation_energy_hse06_eV": 6.78, "electron_affinity_hse06_eV": 3.04, "gap_at_face_eV": 2.73, "tensile_surface_stress_averaged_over_directions_N_per_m": 0.9, "outer_atoms_move_out_from_slab_middle_A": {"O": {"least": -0.07, "greatest": 0.21}, "Ti": -0.14, "F": 0.15, "Pb": -0.1}}, "structure": {"cell": {"a": 14.771, "b": 3.819, "c": 10.272, "beta": 133.09}, "sites": [["Pb", "4i", 0.4166, 0, 0.1605], ["Ti", "4i", 0.1214, 0, 0.5469], ["Ti", "4i", 0.16, 0, 0.2255], ["O", "2a", 0, 0, 0], ["O", "4i", 0.0617, 0, 0.6632], ["O", "4i", 0.1202, 0, 0.3527], ["O", "4i", 0.3021, 0, 0.758], ["O", "4i", 0.3517, 0, 0.4293], ["F", "4i", 0.2147, 0, 0.064]], "relaxed_in": "r²SCAN", "starting_structure": "a calculated one from the Materials Project", "slab": {"atoms": 153, "thickness_A": 17.2, "surface_cell": {"a": 10.27, "b": 10.79, "gamma": 89.0}}}, "ground_state": {"method": "r²SCAN", "program": "dft", "energy_above_hull_meV_per_atom": 0, "magnetic_order": "none"}, "notes_on_the_results": {"notes": ["The surface stress isn't converged with thickness: a thinner slab gives 0.6 N/m.", "The values leave out spin–orbit coupling, which takes the crystal's gap from 2.73 to 2.72 eV, and can move both band edges."]}, "run_times": {"this_property": ["The learned potential PET-OMat, first guess at the structure, which DFT may not use (17 atoms): 9 s on 4 vCPUs (AMD EPYC).", "The learned potential PET-OMat, screening and relaxations of candidate slabs, 4 runs: from 81 s (at most 128 atoms, 1 face) to 8.3 min (at most 128 atoms, 16 faces) on 16 vCPUs (AMD EPYC), summing to 17 min.", "r²SCAN relaxation in a fixed cell, 6 runs (cell with vacuum): from 26 s (68 atoms, 6 k-points, 8 steps) to 3.6 min (85 atoms, 9 k-points, 8 steps) on 16 vCPUs, summing to 8.8 min.", "r²SCAN single point, 10 runs: from 7 s (51 atoms, 4 k-points, cell with vacuum) to 59 s (102 atoms, 6 k-points, cell with vacuum) on 16 vCPUs, summing to 5.1 min.", "r²SCAN single point, 2 runs (17 atoms): 11 s (63 k-points) and 14 s (52 k-points) on 4 vCPUs (Intel Xeon).", "r²SCAN single point with band energies, 3 runs (cell with vacuum): from 1.7 min (102 atoms, 6 k-points, bands at 17 k-points) to 1.9 min (153 atoms, 4 k-points, bands at 14 k-points) on 16 vCPUs (Intel Xeon), summing to 5.5 min.", "r²SCAN single point with band energies, 2 runs (17 atoms, bands at 1 k-point): 9 s (60 k-points) and 9 s (40 k-points) on 4 vCPUs (Intel Xeon).", "HSE06 single point with band energies (17 atoms, 60 k-points, bands at 5 k-points): 34 s on 16 vCPUs (Intel Xeon).", "HSE06 single point, 3 runs (4 k-points, cell with vacuum): from 64 s (51 atoms) to 6.7 min (102 atoms) on 16 vCPUs (Intel Xeon), summing to 11 min.", "Together these used 13 vCPU-hours.", "These runs were for 3 cuts of its faces together."]}}